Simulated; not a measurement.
{"formula": "Li2Ga2GeS6", "space_group": "Fdd2", "property": "large polarons", "method": {"name": "r²SCAN, by Fröhlich's model and Feynman's solution of it, from the band masses, the Born charges and the vibrations at Γ", "program": "dft", "known_error": "In our tests on six simple semiconductors and halides, the electrons' coupling lay within 20% of the value that follows from measurements in five (listed by Devreese, arXiv:cond-mat/0004497) and was half of it in CuCl (whose measured phonon we took from memory), and holes, edges of d or f bands and compounds of Pb, Bi or Po weren't tested."}, "notes": ["Masses are in electron masses, at the polar phonons' energy from each band edge, and α is the Fröhlich coupling. The model leaves out short-range forces, which can trap a carrier whatever its α.", "Here k is in the reciprocal vectors of the cell that is given.", "The remaining notes are on the crystal's structure and ground state.", "The gap in r²SCAN is typically 20 to 30% too narrow, by our tests."], "values": {"electron_frohlich_coupling": 2.46, "electron_polaron_binding_meV": 97, "electron_polaron_mass_m_e": 2.3, "hole_frohlich_coupling": 2.23, "hole_polaron_binding_meV": 88, "hole_polaron_mass_m_e": 1.8, "mean_longitudinal_polar_phonon_meV": 38}, "structure": {"cell": {"a": 12.245, "b": 22.861, "c": 6.861}, "sites": [["Li", "16b", 0.0824, 0.2035, 0], ["Ga", "16b", 0.1108, 0.1161, 0.5563], ["Ge", "8a", 0, 0, 0.2645], ["S", "16b", 0.0574, 0.427, 0.5796], ["S", "16b", 0.067, 0.3685, 0.1062], ["S", "16b", 0.1022, 0.2735, 0.692]], "relaxed_in": "r²SCAN", "starting_structure": "a calculated one from the Materials Project"}, "ground_state": {"method": "r²SCAN", "program": "dft", "energy_above_hull_meV_per_atom": 33, "magnetic_order": "none"}, "notes_on_the_results": {"notes": ["ε∞ is 4.65 and ε₀ is 9.29, and 1/ε∞ − 1/ε₀, as a mean over directions, is 0.108. The longitudinal polar modes that screen most lie between 24 and 52 meV.", "Electrons, at a point near k = (0, 0, 0.42): the conductivity mass is 1.4, and α uses ⟨√m⟩² = 1.4. Summed over the polar modes, α is 2.46, and with a mean phonon of 38 meV the length √(ħ/2mω) is 8.4 Å. The polaron is bound by 97.4 meV, and its mass is 2.3. Another valley at Γ, 0.13 eV further from the gap, is left out.", "Holes, at Γ: the conductivity mass is 1.1, and α uses ⟨√m⟩² = 1.2. Summed over the polar modes, α is 2.23, and with a mean phonon of 38 meV the length √(ħ/2mω) is 9.2 Å. The polaron is bound by 88.2 meV, and its mass is 1.8. By direction and band, the masses run from about 0.73 to 2.3 or more, so one mass stands for them only roughly."]}, "run_times": {"this_property": ["r²SCAN DFPT Γ-point phonons, permittivity and Born charges with their ground state (22 atoms, 20 k-points, further k-points of its own for the field's response): 4.1 min on 4 vCPUs (Intel Xeon 6975P-C).", "r²SCAN single point with band energies, 4 runs (22 atoms, 20 k-points): from 10 s (bands at 4 k-points) to 2.5 min (bands at 105 k-points) on 4 vCPUs, summing to 4.1 min.", "Together these used 33 vCPU-minutes."]}}